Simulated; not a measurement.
{"material": "amorphous Ho₀.₇Si₀.₃O₁.₆₅ on 4H-SiC", "family": "amorphous insulators on GaN and silicon carbide", "design": {"channel": "4H-SiC", "host": "Ho", "guest": "Si", "share": 0.3, "nitrogen": 0}, "what": "one periodic stack of amorphous Ho₀.₇Si₀.₃O₁.₆₅ and 4H-SiC(0001), with two interfaces", "formula": "Ho26C120H24O73Si131", "method": "Quenched from the melt with the learned potential PET-MAD, and partly relaxed in r²SCAN (our DFT code) with the channel's inner planes held. The barriers use this stack's line-up, HSE06 edges for the channel, and dielectric-dependent PBE0 edges for the vibrating glass. The channel is two mirrored halves, whose backs are capped with hydrogen and face each other across a gap.", "check_against_measurements": {"summary": "Barriers for holes were compared with 18 photoemission values from three groups, mostly of simple oxides on GaN. A change of insulator within one group's values was 0.63 eV off, against 1.03 eV for predicting no change, but among the metal oxides alone it was hardly better than predicting no change. Barriers for electrons failed the same check (1.6 eV off, no better than no change), and oxynitrides, the interface's own dipole and the other properties are unchecked.", "properties": {"barrier for holes": {"bar": "missed, with an error in a change of 0.63 eV, where 0.5 was allowed and predicting no change gives 1.03", "least_change_taken_as_resolved": "0.65 eV"}}, "failed": {"barrier for electrons": "an error in a change of 1.63 eV, against a bar of 0.50 and 1.60 for predicting no change"}}, "known_limit": "Against 12 measured cases on GaN and SiC, ten of this method's conduction edges were within about 0.8 eV, as often high as low. MgO's was about 3 eV too low, and that of an oxide of Al and Ti 1.5 eV too high. So a change in the barrier for electrons between insulators was no better than predicting none. Where our DFT code holds a lanthanide's 4f shell in the core, it uses pslibrary's PAW files with an added f projector. That projector was set by agreement with VASP, so a repeat in VASP isn't wholly independent.", "caveats": ["The learned potential treated Ho as Y. DFT has Ho with its 4f shell in the core, so the edges leave out any 4f levels.", "By our own rule, a cell is partly crystallised if its cations' strongest Bragg peak is over half a perfect crystal's. Glassy ones have 0.15 to 0.4 of it, and some lie between.", "The hybrid's gaps of these glasses can miss those of real films by about 2 eV either way. Silica's is 9.9 eV against a measured 8.9 (Afanas'ev and Stesmans, 2000), and MgO's barriers on GaN are 2.3 eV for holes and 0.1 for electrons, against a measured 1.2 and 2.8 (Supardan and colleagues, 2019)."], "quench_ps": 13.8, "partly_crystallised": false, "strongest_bragg_peak_of_the_cations": 0.435, "barriers_ev": {"electrons": 1.58, "holes": 1.647}, "r2scan_gap_at_one_k_point_ev": 1.98, "largest_force_left_ev_angstrom": 0.191, "structure_from_learned_potential": {"lattice_angstrom": [[9.228, 5.328, 0.0], [-9.228, 5.328, 0.0], [0.0, 0.0, 45.742]], "sites_fractional": [["Si", 0.9954, 0.4939, 0.599], ["Si", 0.161, 0.8298, 0.6001], ["Si", 0.0029, 0.0031, 0.5992], ["Si", 0.1685, 0.3364, 0.599], ["Si", 0.333, 0.6677, 0.5968], ["Si", 0.3351, 0.1718, 0.6007], ["Si", 0.4998, 0.5095, 0.6004], ["Si", 0.6743, 0.8365, 0.6001], ["Si", 0.5052, 0.0025, 0.6001], ["Si", 0.667, 0.3303, 0.6004], ["Si", 0.8272, 0.658, 0.5985], ["Si", 0.8372, 0.1676, 0.6005], ["C", 0.1641, 0.6663, 0.5857], ["C", 0.3329, 0.999, 0.5872], ["C", 0.1692, 0.1686, 0.5852], ["C", 0.3336, 0.5025, 0.5847], ["C", 0.5034, 0.8351, 0.5862], ["C", 0.502, 0.3384, 0.5868], ["C", 0.6669, 0.6686, 0.5848], ["C", 0.8365, 0.0026, 0.5853], ["C", 0.6692, 0.1663, 0.5857], ["C", 0.8311, 0.4951, 0.5847], ["C", 0.9973, 0.8312, 0.5859], ["C", 0.0002, 0.3318, 0.5848], ["Si", 0.1663, 0.6666, 0.5441], ["Si", 0.3331, 0.9999, 0.545], ["Si", 0.1671, 0.167, 0.5443], ["Si", 0.3335, 0.5002, 0.5438], ["Si", 0.5007, 0.8336, 0.5443], ["Si", 0.5005, 0.3346, 0.5451], ["Si", 0.6666, 0.6669, 0.5442], ["Si", 0.834, 0.0007, 0.5444], ["Si", 0.6674, 0.1669, 0.5445], ["Si", 0.8323, 0.4985, 0.5441], ["Si", 0.9995, 0.8331, 0.5444], ["Si", 0.9994, 0.3325, 0.5442], ["C", 0.1667, 0.5, 0.5304], ["C", 0.3333, 0.8333, 0.5304], ["C", 0.1667, 1.0, 0.5304], ["C", 0.3333, 0.3333, 0.5304], ["C", 0.5, 0.6667, 0.5304], ["C", 0.5, 0.1667, 0.5304], ["C", 0.6667, 0.5, 0.5304], ["C", 0.8333, 0.8333, 0.5304], ["C", 0.6667, 1.0, 0.5304], ["C", 0.8333, 0.3333, 0.5304], ["C", 0.0, 0.6667, 0.5304], ["C", 0.0, 0.1667, 0.5304], ["Si", 0.1667, 0.5, 0.489], ["Si", 0.3333, 0.8333, 0.489], ["Si", 0.1667, 1.0, 0.489], ["Si", 0.3333, 0.3333, 0.489], ["Si", 0.5, 0.6667, 0.489], ["Si", 0.5, 0.1667, 0.489], ["Si", 0.6667, 0.5, 0.489], ["Si", 0.8333, 0.8333, 0.489], ["Si", 0.6667, 1.0, 0.489], ["Si", 0.8333, 0.3333, 0.489], ["Si", 0.0, 0.6667, 0.489], ["Si", 0.0, 0.1667, 0.489], ["C", 0.1667, 0.6667, 0.4752], ["C", 0.3333, 0.0, 0.4752], ["C", 0.1667, 0.1667, 0.4752], ["C", 0.3333, 0.5, 0.4752], ["C", 0.5, 0.8333, 0.4752], ["C", 0.5, 0.3333, 0.4752], ["C", 0.6667, 0.6667, 0.4752], ["C", 0.8333, 0.0, 0.4752], ["C", 0.6667, 0.1667, 0.4752], ["C", 0.8333, 0.5, 0.4752], ["C", 0.0, 0.8333, 0.4752], ["C", 0.0, 0.3333, 0.4752], ["Si", 0.1667, 0.6667, 0.434], ["Si", 0.3333, 0.0, 0.434], ["Si", 0.1667, 0.1667, 0.434], ["Si", 0.3333, 0.5, 0.434], ["Si", 0.5, 0.8333, 0.434], ["Si", 0.5, 0.3333, 0.434], ["Si", 0.6667, 0.6667, 0.434], ["Si", 0.8333, 0.0, 0.434], ["Si", 0.6667, 0.1667, 0.434], ["Si", 0.8333, 0.5, 0.434], ["Si", 0.0, 0.8333, 0.434], ["Si", 0.0, 0.3333, 0.434], ["C", 1.0, 0.5, 0.4203], ["C", 0.1667, 0.8333, 0.4203], ["C", 0.0, 0.0, 0.4203], ["C", 0.1667, 0.3333, 0.4203], ["C", 0.3333, 0.6667, 0.4203], ["C", 0.3333, 0.1667, 0.4203], ["C", 0.5, 0.5, 0.4203], ["C", 0.6667, 0.8333, 0.4203], ["C", 0.5, 1.0, 0.4203], ["C", 0.6667, 0.3333, 0.4203], ["C", 0.8333, 0.6667, 0.4203], ["C", 0.8333, 0.1667, 0.4203], ["Si", 1.0, 0.5, 0.3789], ["Si", 0.1667, 0.8333, 0.3789], ["Si", 0.0, 0.0, 0.3789], ["Si", 0.1667, 0.3333, 0.3789], ["Si", 0.3333, 0.6667, 0.3789], ["Si", 0.3333, 0.1667, 0.3789], ["Si", 0.5, 0.5, 0.3789], ["Si", 0.6667, 0.8333, 0.3789], ["Si", 0.5, 1.0, 0.3789], ["Si", 0.6667, 0.3333, 0.3789], ["Si", 0.8333, 0.6667, 0.3789], ["Si", 0.8333, 0.1667, 0.3789], ["C", 0.1667, 0.6667, 0.3651], ["C", 0.3333, 0.0, 0.3651], ["C", 0.1667, 0.1667, 0.3651], ["C", 0.3333, 0.5, 0.3651], ["C", 0.5, 0.8333, 0.3651], ["C", 0.5, 0.3333, 0.3651], ["C", 0.6667, 0.6667, 0.3651], ["C", 0.8333, 0.0, 0.3651], ["C", 0.6667, 0.1667, 0.3651], ["C", 0.8333, 0.5, 0.3651], ["C", 0.0, 0.8333, 0.3651], ["C", 0.0, 0.3333, 0.3651], ["H", 0.1667, 0.6667, 0.3417], ["H", 0.3333, 0.0, 0.3417], ["H", 0.1667, 0.1667, 0.3417], ["H", 0.3333, 0.5, 0.3417], ["H", 0.5, 0.8333, 0.3417], ["H", 0.5, 0.3333, 0.3417], ["H", 0.6667, 0.6667, 0.3417], ["H", 0.8333, 0.0, 0.3417], ["H", 0.6667, 0.1667, 0.3417], ["H", 0.8333, 0.5, 0.3417], ["H", 0.0, 0.8333, 0.3417], ["H", 0.0, 0.3333, 0.3417], ["Si", 0.0006, 0.5029, 0.0009], ["Si", 0.1722, 0.8405, 0.9998], ["Si", 0.002, 0.006, 0.9977], ["Si", 0.1666, 0.3357, 0.9981], ["Si", 0.336, 0.6738, 0.9997], ["Si", 0.338, 0.1776, 0.9982], ["Si", 0.5048, 0.5077, 0.0009], ["Si", 0.6704, 0.8348, 0.0003], ["Si", 0.5032, 0.0049, 0.0017], ["Si", 0.6691, 0.3381, 0.0021], ["Si", 0.8348, 0.6689, 0.0017], ["Si", 0.8363, 0.1729, 0.0006], ["C", 0.1684, 0.6706, 0.0132], ["C", 0.3363, 0.0082, 0.0135], ["C", 0.1693, 0.1714, 0.0126], ["C", 0.3344, 0.5046, 0.0122], ["C", 0.5029, 0.836, 0.0138], ["C", 0.5028, 0.3397, 0.0137], ["C", 0.6697, 0.6706, 0.0155], ["C", 0.8345, 0.0043, 0.0129], ["C", 0.6689, 0.1702, 0.0145], ["C", 0.8362, 0.5039, 0.0151], ["C", 0.0035, 0.8381, 0.0124], ["C", 0.0032, 0.3374, 0.0141], ["Si", 0.1669, 0.6672, 0.055], ["Si", 0.3334, 0.0019, 0.0549], ["Si", 0.1671, 0.1674, 0.0542], ["Si", 0.3331, 0.5007, 0.0545], ["Si", 0.5005, 0.8333, 0.0552], ["Si", 0.5, 0.3342, 0.0552], ["Si", 0.667, 0.6672, 0.0558], ["Si", 0.8336, 0.0009, 0.0547], ["Si", 0.6671, 0.1669, 0.0556], ["Si", 0.8339, 0.5007, 0.0558], ["Si", 0.001, 0.8347, 0.0545], ["Si", 0.0008, 0.3337, 0.0551], ["C", 0.1667, 0.5, 0.0687], ["C", 0.3333, 0.8333, 0.0687], ["C", 0.1667, 1.0, 0.0687], ["C", 0.3333, 0.3333, 0.0687], ["C", 0.5, 0.6667, 0.0687], ["C", 0.5, 0.1667, 0.0687], ["C", 0.6667, 0.5, 0.0687], ["C", 0.8333, 0.8333, 0.0687], ["C", 0.6667, 1.0, 0.0687], ["C", 0.8333, 0.3333, 0.0687], ["C", 0.0, 0.6667, 0.0687], ["C", 0.0, 0.1667, 0.0687], ["Si", 0.1667, 0.5, 0.1101], ["Si", 0.3333, 0.8333, 0.1101], ["Si", 0.1667, 1.0, 0.1101], ["Si", 0.3333, 0.3333, 0.1101], ["Si", 0.5, 0.6667, 0.1101], ["Si", 0.5, 0.1667, 0.1101], ["Si", 0.6667, 0.5, 0.1101], ["Si", 0.8333, 0.8333, 0.1101], ["Si", 0.6667, 1.0, 0.1101], ["Si", 0.8333, 0.3333, 0.1101], ["Si", 0.0, 0.6667, 0.1101], ["Si", 0.0, 0.1667, 0.1101], ["C", 0.1667, 0.6667, 0.1239], ["C", 0.3333, 0.0, 0.1239], ["C", 0.1667, 0.1667, 0.1239], ["C", 0.3333, 0.5, 0.1239], ["C", 0.5, 0.8333, 0.1239], ["C", 0.5, 0.3333, 0.1239], ["C", 0.6667, 0.6667, 0.1239], ["C", 0.8333, 0.0, 0.1239], ["C", 0.6667, 0.1667, 0.1239], ["C", 0.8333, 0.5, 0.1239], ["C", 0.0, 0.8333, 0.1239], ["C", 0.0, 0.3333, 0.1239], ["Si", 0.1667, 0.6667, 0.1651], ["Si", 0.3333, 0.0, 0.1651], ["Si", 0.1667, 0.1667, 0.1651], ["Si", 0.3333, 0.5, 0.1651], ["Si", 0.5, 0.8333, 0.1651], ["Si", 0.5, 0.3333, 0.1651], ["Si", 0.6667, 0.6667, 0.1651], ["Si", 0.8333, 0.0, 0.1651], ["Si", 0.6667, 0.1667, 0.1651], ["Si", 0.8333, 0.5, 0.1651], ["Si", 0.0, 0.8333, 0.1651], ["Si", 0.0, 0.3333, 0.1651], ["C", 1.0, 0.5, 0.1788], ["C", 0.1667, 0.8333, 0.1788], ["C", 0.0, 0.0, 0.1788], ["C", 0.1667, 0.3333, 0.1788], ["C", 0.3333, 0.6667, 0.1788], ["C", 0.3333, 0.1667, 0.1788], ["C", 0.5, 0.5, 0.1788], ["C", 0.6667, 0.8333, 0.1788], ["C", 0.5, 1.0, 0.1788], ["C", 0.6667, 0.3333, 0.1788], ["C", 0.8333, 0.6667, 0.1788], ["C", 0.8333, 0.1667, 0.1788], ["Si", 1.0, 0.5, 0.2202], ["Si", 0.1667, 0.8333, 0.2202], ["Si", 0.0, 0.0, 0.2202], ["Si", 0.1667, 0.3333, 0.2202], ["Si", 0.3333, 0.6667, 0.2202], ["Si", 0.3333, 0.1667, 0.2202], ["Si", 0.5, 0.5, 0.2202], ["Si", 0.6667, 0.8333, 0.2202], ["Si", 0.5, 1.0, 0.2202], ["Si", 0.6667, 0.3333, 0.2202], ["Si", 0.8333, 0.6667, 0.2202], ["Si", 0.8333, 0.1667, 0.2202], ["C", 0.1667, 0.6667, 0.234], ["C", 0.3333, 0.0, 0.234], ["C", 0.1667, 0.1667, 0.234], ["C", 0.3333, 0.5, 0.234], ["C", 0.5, 0.8333, 0.234], ["C", 0.5, 0.3333, 0.234], ["C", 0.6667, 0.6667, 0.234], ["C", 0.8333, 0.0, 0.234], ["C", 0.6667, 0.1667, 0.234], ["C", 0.8333, 0.5, 0.234], ["C", 0.0, 0.8333, 0.234], ["C", 0.0, 0.3333, 0.234], ["H", 0.1667, 0.6667, 0.2574], ["H", 0.3333, 0.0, 0.2574], ["H", 0.1667, 0.1667, 0.2574], ["H", 0.3333, 0.5, 0.2574], ["H", 0.5, 0.8333, 0.2574], ["H", 0.5, 0.3333, 0.2574], ["H", 0.6667, 0.6667, 0.2574], ["H", 0.8333, 0.0, 0.2574], ["H", 0.6667, 0.1667, 0.2574], ["H", 0.8333, 0.5, 0.2574], ["H", 0.0, 0.8333, 0.2574], ["H", 0.0, 0.3333, 0.2574], ["O", 0.8804, 0.2095, 0.7001], ["Si", 0.575, 0.6584, 0.7481], ["Si", 0.8299, 0.3432, 0.9523], ["Ho", 0.2946, 0.9997, 0.8855], ["Ho", 0.5988, 0.4444, 0.6641], ["Ho", 0.712, 0.8426, 0.8883], ["O", 0.6922, 0.6604, 0.9171], ["Ho", 0.951, 0.4265, 0.7172], ["O", 0.2016, 0.8451, 0.9642], ["O", 0.3425, 0.6129, 0.8417], ["O", 0.8714, 0.7201, 0.8676], ["Ho", 0.5552, 0.746, 0.6721], ["Si", 0.3502, 0.8577, 0.9503], ["O", 0.8405, 0.2024, 0.9646], ["O", 0.8555, 0.9028, 0.8344], ["O", 0.8443, 0.1689, 0.6365], ["O", 0.3932, 0.2915, 0.8319], ["O", 0.8102, 0.3422, 0.9179], ["O", 0.1489, 0.4478, 0.6922], ["O", 0.1629, 0.3406, 0.9626], ["Ho", 0.9331, 0.8116, 0.663], ["O", 0.3571, 0.2074, 0.963], ["O", 0.4432, 0.9037, 0.8057], ["O", 0.1719, 0.3761, 0.802], ["O", 0.7926, 0.189, 0.8604], ["O", 0.5872, 0.5126, 0.7424], ["O", 0.5168, 0.0107, 0.6359], ["O", 0.7527, 0.019, 0.9161], ["O", 0.0751, 0.1702, 0.8389], ["O", 0.3397, 0.1726, 0.636], ["Ho", 0.857, 0.0164, 0.7267], ["O", 0.8481, 0.4864, 0.7517], ["O", 0.4728, 0.088, 0.6972], ["Ho", 0.6432, 0.1186, 0.8978], ["O", 0.8118, 0.6573, 0.966], ["O", 0.811, 0.6366, 0.6334], ["Ho", 0.8478, 0.4632, 0.7965], ["O", 0.9884, 0.999, 0.6945], ["O", 0.5569, 0.897, 0.8632], ["O", 0.6716, 0.8086, 0.9647], ["O", 0.8426, 0.6579, 0.8128], ["O", 0.4916, 0.1184, 0.856], ["O", 0.7441, 0.7898, 0.7449], ["Ho", 0.0309, 0.1965, 0.6646], ["O", 0.4242, 0.6619, 0.8933], ["Si", 0.029, 0.2953, 0.7807], ["Si", 0.0084, 0.0134, 0.8532], ["O", 0.0078, 0.0073, 0.6348], ["O", 0.5217, 0.5309, 0.9648], ["Si", 0.3961, 0.747, 0.8654], ["O", 0.0004, 0.655, 0.6947], ["O", 0.4671, 0.6609, 0.7216], ["O", 0.948, 0.0011, 0.886], ["O", 0.4973, 0.534, 0.6356], ["O", 0.0759, 0.5854, 0.8085], ["O", 0.2933, 0.7937, 0.76], ["Ho", 0.2974, 0.4182, 0.7233], ["O", 0.4908, 0.6485, 0.7775], ["O", 0.4935, 0.9896, 0.9661], ["Ho", 0.6924, 0.1703, 0.6718], ["O", 0.2071, 0.1122, 0.9139], ["Si", 0.365, 0.2301, 0.927], ["Ho", 0.0676, 0.7245, 0.8405], ["O", 0.6867, 0.8448, 0.6351], ["Ho", 0.7973, 0.5202, 0.8922], ["Ho", 0.1492, 0.6192, 0.6646], ["Si", 0.7883, 0.7252, 0.8376], ["Ho", 0.8108, 0.6291, 0.7244], ["Ho", 0.2182, 0.1764, 0.7959], ["O", 0.3683, 0.885, 0.9166], ["O", 0.3163, 0.2667, 0.7542], ["Ho", 0.9992, 0.1366, 0.9251], ["O", 0.9773, 0.4868, 0.9648], ["O", 0.6106, 0.4039, 0.865], ["Ho", 0.4446, 0.8899, 0.7217], ["O", 0.3994, 0.3882, 0.9139], ["O", 0.2693, 0.7902, 0.8652], ["O", 0.9556, 0.5173, 0.8645], ["O", 0.4113, 0.346, 0.6954], ["O", 0.7155, 0.6715, 0.6851], ["O", 0.9927, 0.488, 0.6338], ["O", 0.7129, 0.373, 0.6989], ["Ho", 0.2813, 0.4989, 0.9274], ["O", 0.6874, 0.3389, 0.9666], ["O", 0.6237, 0.6636, 0.8478], ["Si", 0.5317, 0.2739, 0.8408], ["Ho", 0.6519, 0.0798, 0.824], ["O", 0.9952, 0.0128, 0.9631], ["Ho", 0.4996, 0.2657, 0.7306], ["Si", 0.6756, 0.6665, 0.9516], ["O", 0.6637, 0.3165, 0.6361], ["Ho", 0.2936, 0.6312, 0.7942], ["O", 0.6347, 0.2825, 0.814], ["O", 0.482, 0.0679, 0.7575], ["O", 0.8851, 0.2691, 0.7997], ["Si", 0.3617, 0.9444, 0.7799], ["O", 0.1175, 0.3583, 0.897], ["O", 0.0814, 0.4076, 0.7529], ["Ho", 0.018, 0.35, 0.8526], ["O", 0.1462, 0.8183, 0.6368], ["O", 0.1749, 0.3439, 0.6338], ["O", 0.4758, 0.1837, 0.9131], ["O", 0.3585, 0.7954, 0.6787], ["Ho", 0.3386, 0.9993, 0.6596], ["O", 0.9987, 0.1378, 0.7689], ["O", 0.1271, 0.9596, 0.8518], ["Ho", 0.4323, 0.4745, 0.8636], ["O", 0.6509, 0.9446, 0.7004], ["O", 0.2475, 0.9869, 0.7928], ["O", 0.3374, 0.6989, 0.9626]]}, "structure_after_r2scan": {"lattice_angstrom": [[9.228, 5.328, 0.0], [-9.228, 5.328, 0.0], [0.0, 0.0, 45.742]], "sites_fractional": [["Si", 0.9964, 0.494, 0.6], ["Si", 0.16, 0.8304, 0.6004], ["Si", 0.0001, 0.0002, 0.5992], ["Si", 0.1652, 0.3331, 0.5998], ["Si", 0.333, 0.6667, 0.5913], ["Si", 0.333, 0.1698, 0.6005], ["Si", 0.5008, 0.5075, 0.6007], ["Si", 0.6724, 0.8349, 0.6], ["Si", 0.5027, 0.003, 0.5994], ["Si", 0.6661, 0.3293, 0.5998], ["Si", 0.8275, 0.659, 0.5987], ["Si", 0.8347, 0.1658, 0.5996], ["C", 0.1644, 0.6662, 0.5861], ["C", 0.3312, 0.9981, 0.5869], ["C", 0.1669, 0.1672, 0.5856], ["C", 0.3324, 0.4996, 0.5852], ["C", 0.502, 0.8345, 0.5861], ["C", 0.5005, 0.3369, 0.5868], ["C", 0.6662, 0.6676, 0.585], ["C", 0.8345, 0.0007, 0.5852], ["C", 0.6676, 0.1651, 0.5852], ["C", 0.8323, 0.4959, 0.5853], ["C", 0.9968, 0.8304, 0.5859], ["C", 0.9994, 0.3319, 0.5852], ["Si", 0.1656, 0.6666, 0.5436], ["Si", 0.3326, 1.0, 0.5449], ["Si", 0.1663, 0.1665, 0.5446], ["Si", 0.3332, 0.499, 0.5434], ["Si", 0.5011, 0.8341, 0.5436], ["Si", 0.5005, 0.3345, 0.5451], ["Si", 0.6669, 0.6667, 0.5443], ["Si", 0.834, 0.0002, 0.5443], ["Si", 0.6671, 0.1669, 0.5443], ["Si", 0.8325, 0.4983, 0.5444], ["Si", 0.9995, 0.8332, 0.5445], ["Si", 0.999, 0.3322, 0.5444], ["C", 0.1667, 0.5, 0.5304], ["C", 0.3333, 0.8333, 0.5304], ["C", 0.1667, 1.0, 0.5304], ["C", 0.3333, 0.3333, 0.5304], ["C", 0.5, 0.6667, 0.5304], ["C", 0.5, 0.1667, 0.5304], ["C", 0.6667, 0.5, 0.5304], ["C", 0.8333, 0.8333, 0.5304], ["C", 0.6667, 1.0, 0.5304], ["C", 0.8333, 0.3333, 0.5304], ["C", 0.0, 0.6667, 0.5304], ["C", 0.0, 0.1667, 0.5304], ["Si", 0.1667, 0.5, 0.489], ["Si", 0.3333, 0.8333, 0.489], ["Si", 0.1667, 1.0, 0.489], ["Si", 0.3333, 0.3333, 0.489], ["Si", 0.5, 0.6667, 0.489], ["Si", 0.5, 0.1667, 0.489], ["Si", 0.6667, 0.5, 0.489], ["Si", 0.8333, 0.8333, 0.489], ["Si", 0.6667, 1.0, 0.489], ["Si", 0.8333, 0.3333, 0.489], ["Si", 0.0, 0.6667, 0.489], ["Si", 0.0, 0.1667, 0.489], ["C", 0.1667, 0.6667, 0.4752], ["C", 0.3333, 0.0, 0.4752], ["C", 0.1667, 0.1667, 0.4752], ["C", 0.3333, 0.5, 0.4752], ["C", 0.5, 0.8333, 0.4752], ["C", 0.5, 0.3333, 0.4752], ["C", 0.6667, 0.6667, 0.4752], ["C", 0.8333, 0.0, 0.4752], ["C", 0.6667, 0.1667, 0.4752], ["C", 0.8333, 0.5, 0.4752], ["C", 0.0, 0.8333, 0.4752], ["C", 0.0, 0.3333, 0.4752], ["Si", 0.1667, 0.6667, 0.434], ["Si", 0.3333, 0.0, 0.434], ["Si", 0.1667, 0.1667, 0.434], ["Si", 0.3333, 0.5, 0.434], ["Si", 0.5, 0.8333, 0.434], ["Si", 0.5, 0.3333, 0.434], ["Si", 0.6667, 0.6667, 0.434], ["Si", 0.8333, 0.0, 0.434], ["Si", 0.6667, 0.1667, 0.434], ["Si", 0.8333, 0.5, 0.434], ["Si", 0.0, 0.8333, 0.434], ["Si", 0.0, 0.3333, 0.434], ["C", 1.0, 0.5, 0.4203], ["C", 0.1667, 0.8333, 0.4203], ["C", 0.0, 0.0, 0.4203], ["C", 0.1667, 0.3333, 0.4203], ["C", 0.3333, 0.6667, 0.4203], ["C", 0.3333, 0.1667, 0.4203], ["C", 0.5, 0.5, 0.4203], ["C", 0.6667, 0.8333, 0.4203], ["C", 0.5, 1.0, 0.4203], ["C", 0.6667, 0.3333, 0.4203], ["C", 0.8333, 0.6667, 0.4203], ["C", 0.8333, 0.1667, 0.4203], ["Si", 1.0, 0.5, 0.3789], ["Si", 0.1667, 0.8333, 0.3789], ["Si", 0.0, 0.0, 0.3789], ["Si", 0.1667, 0.3333, 0.3789], ["Si", 0.3333, 0.6667, 0.3789], ["Si", 0.3333, 0.1667, 0.3789], ["Si", 0.5, 0.5, 0.3789], ["Si", 0.6667, 0.8333, 0.3789], ["Si", 0.5, 1.0, 0.3789], ["Si", 0.6667, 0.3333, 0.3789], ["Si", 0.8333, 0.6667, 0.3789], ["Si", 0.8333, 0.1667, 0.3789], ["C", 0.1667, 0.6667, 0.3651], ["C", 0.3333, 0.0, 0.3651], ["C", 0.1667, 0.1667, 0.3651], ["C", 0.3333, 0.5, 0.3651], ["C", 0.5, 0.8333, 0.3651], ["C", 0.5, 0.3333, 0.3651], ["C", 0.6667, 0.6667, 0.3651], ["C", 0.8333, 0.0, 0.3651], ["C", 0.6667, 0.1667, 0.3651], ["C", 0.8333, 0.5, 0.3651], ["C", 0.0, 0.8333, 0.3651], ["C", 0.0, 0.3333, 0.3651], ["H", 0.1667, 0.6667, 0.3417], ["H", 0.3333, 0.0, 0.3417], ["H", 0.1667, 0.1667, 0.3417], ["H", 0.3333, 0.5, 0.3417], ["H", 0.5, 0.8333, 0.3417], ["H", 0.5, 0.3333, 0.3417], ["H", 0.6667, 0.6667, 0.3417], ["H", 0.8333, 0.0, 0.3417], ["H", 0.6667, 0.1667, 0.3417], ["H", 0.8333, 0.5, 0.3417], ["H", 0.0, 0.8333, 0.3417], ["H", 0.0, 0.3333, 0.3417], ["Si", 0.998, 0.4982, 0.0004], ["Si", 0.1703, 0.8359, 0.9993], ["Si", 0.0001, 0.0005, 0.9979], ["Si", 0.1636, 0.3298, 0.9985], ["Si", 0.3339, 0.6688, 0.9996], ["Si", 0.3349, 0.1721, 0.998], ["Si", 0.5022, 0.5031, 0.0005], ["Si", 0.6678, 0.8305, 0.0003], ["Si", 0.5014, 0.0008, 0.0014], ["Si", 0.6674, 0.3343, 0.0017], ["Si", 0.8323, 0.6653, 0.0012], ["Si", 0.834, 0.1681, 0.0007], ["C", 0.1662, 0.6662, 0.0129], ["C", 0.3346, 0.0041, 0.0132], ["C", 0.1674, 0.1666, 0.0129], ["C", 0.3323, 0.5004, 0.0121], ["C", 0.5009, 0.8325, 0.0137], ["C", 0.5007, 0.3354, 0.0132], ["C", 0.6674, 0.6666, 0.0154], ["C", 0.8327, 0.0003, 0.0129], ["C", 0.6667, 0.1664, 0.0144], ["C", 0.8344, 0.5008, 0.0147], ["C", 0.0019, 0.8335, 0.0123], ["C", 0.0008, 0.3336, 0.014], ["Si", 0.1662, 0.6662, 0.0548], ["Si", 0.333, 0.0013, 0.0547], ["Si", 0.1667, 0.1664, 0.0542], ["Si", 0.3329, 0.5001, 0.0544], ["Si", 0.5002, 0.8327, 0.0551], ["Si", 0.4998, 0.3336, 0.0549], ["Si", 0.6667, 0.6665, 0.0557], ["Si", 0.8332, 0.0002, 0.0546], ["Si", 0.6665, 0.1662, 0.0554], ["Si", 0.8337, 0.5003, 0.0555], ["Si", 0.0008, 0.8337, 0.0544], ["Si", 0.0004, 0.3332, 0.055], ["C", 0.1667, 0.5, 0.0687], ["C", 0.3333, 0.8333, 0.0687], ["C", 0.1667, 1.0, 0.0687], ["C", 0.3333, 0.3333, 0.0687], ["C", 0.5, 0.6667, 0.0687], ["C", 0.5, 0.1667, 0.0687], ["C", 0.6667, 0.5, 0.0687], ["C", 0.8333, 0.8333, 0.0687], ["C", 0.6667, 1.0, 0.0687], ["C", 0.8333, 0.3333, 0.0687], ["C", 0.0, 0.6667, 0.0687], ["C", 0.0, 0.1667, 0.0687], ["Si", 0.1667, 0.5, 0.1101], ["Si", 0.3333, 0.8333, 0.1101], ["Si", 0.1667, 1.0, 0.1101], ["Si", 0.3333, 0.3333, 0.1101], ["Si", 0.5, 0.6667, 0.1101], ["Si", 0.5, 0.1667, 0.1101], ["Si", 0.6667, 0.5, 0.1101], ["Si", 0.8333, 0.8333, 0.1101], ["Si", 0.6667, 1.0, 0.1101], ["Si", 0.8333, 0.3333, 0.1101], ["Si", 0.0, 0.6667, 0.1101], ["Si", 0.0, 0.1667, 0.1101], ["C", 0.1667, 0.6667, 0.1239], ["C", 0.3333, 0.0, 0.1239], ["C", 0.1667, 0.1667, 0.1239], ["C", 0.3333, 0.5, 0.1239], ["C", 0.5, 0.8333, 0.1239], ["C", 0.5, 0.3333, 0.1239], ["C", 0.6667, 0.6667, 0.1239], ["C", 0.8333, 0.0, 0.1239], ["C", 0.6667, 0.1667, 0.1239], ["C", 0.8333, 0.5, 0.1239], ["C", 0.0, 0.8333, 0.1239], ["C", 0.0, 0.3333, 0.1239], ["Si", 0.1667, 0.6667, 0.1651], ["Si", 0.3333, 0.0, 0.1651], ["Si", 0.1667, 0.1667, 0.1651], ["Si", 0.3333, 0.5, 0.1651], ["Si", 0.5, 0.8333, 0.1651], ["Si", 0.5, 0.3333, 0.1651], ["Si", 0.6667, 0.6667, 0.1651], ["Si", 0.8333, 0.0, 0.1651], ["Si", 0.6667, 0.1667, 0.1651], ["Si", 0.8333, 0.5, 0.1651], ["Si", 0.0, 0.8333, 0.1651], ["Si", 0.0, 0.3333, 0.1651], ["C", 1.0, 0.5, 0.1788], ["C", 0.1667, 0.8333, 0.1788], ["C", 0.0, 0.0, 0.1788], ["C", 0.1667, 0.3333, 0.1788], ["C", 0.3333, 0.6667, 0.1788], ["C", 0.3333, 0.1667, 0.1788], ["C", 0.5, 0.5, 0.1788], ["C", 0.6667, 0.8333, 0.1788], ["C", 0.5, 1.0, 0.1788], ["C", 0.6667, 0.3333, 0.1788], ["C", 0.8333, 0.6667, 0.1788], ["C", 0.8333, 0.1667, 0.1788], ["Si", 1.0, 0.5, 0.2202], ["Si", 0.1667, 0.8333, 0.2202], ["Si", 0.0, 0.0, 0.2202], ["Si", 0.1667, 0.3333, 0.2202], ["Si", 0.3333, 0.6667, 0.2202], ["Si", 0.3333, 0.1667, 0.2202], ["Si", 0.5, 0.5, 0.2202], ["Si", 0.6667, 0.8333, 0.2202], ["Si", 0.5, 1.0, 0.2202], ["Si", 0.6667, 0.3333, 0.2202], ["Si", 0.8333, 0.6667, 0.2202], ["Si", 0.8333, 0.1667, 0.2202], ["C", 0.1667, 0.6667, 0.234], ["C", 0.3333, 0.0, 0.234], ["C", 0.1667, 0.1667, 0.234], ["C", 0.3333, 0.5, 0.234], ["C", 0.5, 0.8333, 0.234], ["C", 0.5, 0.3333, 0.234], ["C", 0.6667, 0.6667, 0.234], ["C", 0.8333, 0.0, 0.234], ["C", 0.6667, 0.1667, 0.234], ["C", 0.8333, 0.5, 0.234], ["C", 0.0, 0.8333, 0.234], ["C", 0.0, 0.3333, 0.234], ["H", 0.1667, 0.6667, 0.2574], ["H", 0.3333, 0.0, 0.2574], ["H", 0.1667, 0.1667, 0.2574], ["H", 0.3333, 0.5, 0.2574], ["H", 0.5, 0.8333, 0.2574], ["H", 0.5, 0.3333, 0.2574], ["H", 0.6667, 0.6667, 0.2574], ["H", 0.8333, 0.0, 0.2574], ["H", 0.6667, 0.1667, 0.2574], ["H", 0.8333, 0.5, 0.2574], ["H", 0.0, 0.8333, 0.2574], ["H", 0.0, 0.3333, 0.2574], ["O", 0.8792, 0.2085, 0.6974], ["Si", 0.5685, 0.6735, 0.7489], ["Si", 0.8272, 0.3342, 0.9519], ["Ho", 0.284, 0.9811, 0.8845], ["Ho", 0.618, 0.4537, 0.6635], ["Ho", 0.709, 0.8293, 0.886], ["O", 0.6839, 0.6535, 0.9165], ["Ho", 0.9219, 0.4126, 0.7174], ["O", 0.2009, 0.839, 0.9636], ["O", 0.3299, 0.599, 0.8406], ["O", 0.8538, 0.692, 0.8672], ["Ho", 0.5589, 0.7467, 0.6731], ["Si", 0.3482, 0.8479, 0.9502], ["O", 0.8351, 0.1926, 0.9644], ["O", 0.8493, 0.879, 0.8331], ["O", 0.8405, 0.1653, 0.6356], ["O", 0.3861, 0.2868, 0.8286], ["O", 0.7985, 0.3214, 0.9177], ["O", 0.146, 0.46, 0.6994], ["O", 0.1565, 0.3271, 0.9631], ["Ho", 0.9358, 0.8089, 0.6647], ["O", 0.3491, 0.1962, 0.9626], ["O", 0.4221, 0.8945, 0.8057], ["O", 0.1706, 0.3792, 0.7911], ["O", 0.7579, 0.1508, 0.8655], ["O", 0.5739, 0.5267, 0.7412], ["O", 0.5116, 0.009, 0.6352], ["O", 0.7445, 0.9905, 0.9173], ["O", 0.0717, 0.1564, 0.8361], ["O", 0.3342, 0.1659, 0.6357], ["Ho", 0.8539, 0.026, 0.7263], ["O", 0.7824, 0.4584, 0.7494], ["O", 0.4682, 0.0834, 0.697], ["Ho", 0.6218, 0.0835, 0.9037], ["O", 0.8072, 0.6531, 0.9655], ["O", 0.8128, 0.6413, 0.6339], ["Ho", 0.8392, 0.4342, 0.7932], ["O", 0.9786, 0.9948, 0.6948], ["O", 0.536, 0.8741, 0.8644], ["O", 0.666, 0.802, 0.9648], ["O", 0.8225, 0.624, 0.8124], ["O", 0.4679, 0.1026, 0.8546], ["O", 0.7384, 0.8034, 0.7456], ["Ho", 0.0174, 0.1817, 0.6631], ["O", 0.4, 0.6325, 0.8929], ["Si", 0.9995, 0.271, 0.7833], ["Si", 0.0036, 0.998, 0.8506], ["O", 0.9999, 0.9992, 0.635], ["O", 0.5175, 0.5242, 0.9642], ["Si", 0.3757, 0.7234, 0.8662], ["O", 0.9879, 0.6589, 0.6967], ["O", 0.4645, 0.6745, 0.7215], ["O", 0.9398, 0.9968, 0.8829], ["O", 0.4992, 0.5303, 0.6359], ["O", 0.0635, 0.5842, 0.8052], ["O", 0.2866, 0.791, 0.7582], ["Ho", 0.3238, 0.4219, 0.7217], ["O", 0.4889, 0.666, 0.7784], ["O", 0.4917, 0.9829, 0.9655], ["Ho", 0.6858, 0.161, 0.6702], ["O", 0.1958, 0.0904, 0.9134], ["Si", 0.353, 0.2117, 0.9266], ["Ho", 0.0445, 0.6917, 0.8418], ["O", 0.676, 0.843, 0.635], ["Ho", 0.7735, 0.4909, 0.8917], ["Ho", 0.1386, 0.6173, 0.6701], ["Si", 0.7743, 0.6997, 0.8366], ["Ho", 0.8072, 0.6477, 0.7283], ["Ho", 0.2181, 0.1807, 0.7915], ["O", 0.3724, 0.8774, 0.9163], ["O", 0.3257, 0.2628, 0.7504], ["Ho", 0.9899, 0.1133, 0.9252], ["O", 0.9744, 0.4785, 0.964], ["O", 0.5906, 0.3869, 0.8644], ["Ho", 0.4408, 0.8877, 0.7206], ["O", 0.3836, 0.3679, 0.9128], ["O", 0.2471, 0.7642, 0.8667], ["O", 0.932, 0.4836, 0.8642], ["O", 0.4354, 0.3568, 0.6942], ["O", 0.7203, 0.6748, 0.6866], ["O", 0.0064, 0.4979, 0.6349], ["O", 0.7115, 0.3539, 0.6951], ["Ho", 0.2695, 0.4766, 0.9279], ["O", 0.686, 0.3332, 0.9661], ["O", 0.611, 0.6475, 0.8471], ["Si", 0.517, 0.2606, 0.8394], ["Ho", 0.6247, 0.0576, 0.8274], ["O", 0.9927, 1.0, 0.9634], ["Ho", 0.5202, 0.2703, 0.73], ["Si", 0.6706, 0.6616, 0.9511], ["O", 0.6634, 0.3148, 0.6353], ["Ho", 0.2845, 0.6325, 0.7945], ["O", 0.6286, 0.2668, 0.8146], ["O", 0.4862, 0.0624, 0.7565], ["O", 0.8817, 0.2434, 0.8099], ["Si", 0.3553, 0.9419, 0.778], ["O", 0.0951, 0.3302, 0.9004], ["O", 0.9513, 0.3521, 0.7597], ["Ho", 0.9761, 0.3028, 0.8583], ["O", 0.1448, 0.8176, 0.6371], ["O", 0.1705, 0.3398, 0.6347], ["O", 0.4658, 0.1685, 0.9127], ["O", 0.3562, 0.7891, 0.6768], ["Ho", 0.337, 0.9975, 0.6592], ["O", 0.9888, 0.1264, 0.7686], ["O", 0.1143, 0.9342, 0.8515], ["Ho", 0.4191, 0.4607, 0.8623], ["O", 0.6491, 0.9473, 0.6991], ["O", 0.2448, 0.9945, 0.788], ["O", 0.3346, 0.6902, 0.9623]]}, "definitions": "The barrier for holes is the channel's valence edge less the insulator's, and that for electrons is the insulator's conduction edge less the channel's. By our own rule, the glass's valence edge passes over one filled level for every 20 anions, which in oxides usually puts it 0.2 to 0.7 eV under the highest, and with nitrogen can put it further. Its conduction edge passes over up to as many empty levels that are spread over fewer than ten atoms.", "run_times": ["r²SCAN and HSE06 on the channel's crystal in our DFT code (8 atoms): 8 s on 16 vCPUs (Intel Xeon).", "melt, quench and vibrations of the glass with PET-MAD, 6 runs (106 atoms): 1,112 to 1,254 s each on 4 vCPUs (Intel Xeon).", "r²SCAN relaxation of the glass in our DFT code, 6 runs (106 atoms): 149 to 570 s each on 16 vCPUs (Intel Xeon).", "levels of the glass in our DFT code, once with HSE06 and twice with dielectric-dependent PBE0, 6 runs (106 atoms): 219 to 555 s each on 16 vCPUs (AMD EPYC, Intel Xeon).", "melt and quench of the insulator on the channel with PET-MAD, 10 runs (278 atoms): 592 to 1,473 s each on 16 vCPUs (AMD EPYC, Intel Xeon).", "r²SCAN relaxation of the stack in our DFT code, 10 runs (374 atoms): 213 to 825 s each on 16 vCPUs (AMD EPYC, Intel Xeon)."]}